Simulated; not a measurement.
{"formula": "Nb5As4", "space_group": "I4/m", "property": "plasma frequency and Fermi velocity", "method": {"name": "r²SCAN", "program": "The DFT code and BoltzTraP2 26.3.1", "known_error": "In our tests on 28 metals, its plasma frequencies missed the measured ones by 13% in the median and were mostly too high, most of all in the magnets Fe and FeSn, at 1.7 and 2.6 times the measured."}, "notes": ["BoltzTraP2 interpolated the bands from 1311 irreducible k-points. The sums over the Fermi surface are at 300 K, without spin–orbit coupling. The plasma frequency is Drude's, unscreened. All electrons are taken to have one mean free path λ, which isn't calculated. Correlations that make electrons heavier are left out."], "values": {"plasma_frequency_eV": 2.39, "rms_fermi_velocity_1e5_m_per_s": 3.48, "resistivity_times_mean_free_path_1e-16_ohm_m2": 31.8, "lowest_plasma_frequency_eV": 2.0, "highest_plasma_frequency_eV": 3.02, "resistivity_times_mean_free_path_along_best_axis_1e-16_ohm_m2": 20.8, "resistivity_times_mean_free_path_along_worst_axis_1e-16_ohm_m2": 43.0}, "structure": {"cell": {"a": 9.902, "c": 3.47}, "sites": [["Nb", "2a", 0, 0, 0], ["Nb", "8h", 0.305, 0.3697, 0], ["As", "8h", 0.054, 0.2796, 0]], "relaxed_in": "r²SCAN", "starting_structure": "a calculated one, made by putting other elements into a structure from the Materials Project or the Crystallography Open Database and relaxing it with the learned potential PET-OMat"}, "ground_state": {"method": "r²SCAN", "program": "dft", "energy_above_hull_meV_per_atom": 30, "magnetic_order": "none"}, "notes_on_the_results": {"notes": ["The plasma frequency is 2.00 eV in the ab plane and 3.02 along c, with a root mean square of 2.39. On their own k-mesh, these sums have 0.34 states per eV and atom at the Fermi level.", "The resistivity times λ is 43.0 × 10⁻¹⁶ Ω m² in the ab plane and 20.8 along c, with a harmonic mean of 31.8."]}, "run_times": {"this_property": ["r²SCAN single point with band energies, 7 runs (9 atoms, 324 k-points): from 8 s (bands at 96 k-points) to 26 s (bands at 1,311 k-points) on 16 vCPUs (AMD EPYC), summing to 1.7 min.", "BoltzTraP2, band interpolation and Boltzmann transport, 4 runs (9 atoms, 4 bands): from 2 s (96 irreducible k-points) to 9 s (1,311 irreducible k-points) on 4 vCPUs (AMD EPYC), summing to 16 s.", "Together these used 28 vCPU-minutes."]}}